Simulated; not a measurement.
{"formula": "Cu3AsS4", "space_group": "I-42m", "property": "surface energy and work function", "of": {"face": "(1 1 0)", "terminations": ["Cu2S2, with CuAsS2 at 1.86 Å beneath it as cut", "CuAsS2, with Cu2S2 at 1.86 Å beneath it as cut"]}, "method": {"name": "r²SCAN on a slab", "program": "dft", "known_error": "In our r²SCAN tests, work functions were 0.2 eV too low on average and up to 0.7 (37 faces of 16 crystals), and five elements' mean surface energies within 21% of measurement; compounds' are untested."}, "notes": ["The surface stress is rough: in our test on one face of a metal, it went from 0.8 to 1.9 N/m with the mesh and the thickness.", "The cut breaks 7.7 Cu–S (2.27 to 2.30 Å) and 2.6 As–S (2.26 Å) bonds per nm², for the two new faces together.", "The slab's two sides differ, so its energy and stress are their means, and any pair of numbers is in the order of the terminations.", "The slab is bare and stoichiometric. A learned potential (PET-OMat) chose its cut and starting positions, from which r²SCAN relaxed it, with its middle held. A reconstruction may have been missed, and no other thickness was tried.", "The remaining notes are on the crystal's structure and ground state.", "r²SCAN puts Cu's and Ag's filled d levels too high, so such a compound's gap is typically 0.6 to 1.1 eV too narrow, and can close."], "caution": "Some of these results are doubtful; see the notes after them.", "structure": {"cell": {"a": 5.258, "c": 10.481}, "sites": [["Cu", "2a", 0, 0, 0], ["Cu", "4d", 0, 0.5, 0.25], ["As", "2b", 0, 0, 0.5], ["S", "8i", 0.2531, 0.2531, 0.1258]], "relaxed_in": "r²SCAN", "starting_structure": "a calculated one from the Materials Cloud three-dimensional crystals database, as copied in the data set Massive Atomic Diversity", "slab": {"atoms": 24, "thickness_A": 11.2, "surface_cell": {"a": 6.43, "b": 6.43, "gamma": 109.3}}}, "values": {"mean_surface_energy_J_per_m2": 0.38, "work_function_eV": [5.78, 5.63], "mean_tensile_surface_stress_averaged_over_directions_N_per_m": 0.8, "outer_atoms_move_out_from_slab_middle_A": [{"S": {"least": -0.04, "greatest": 0.24}, "Cu": -0.51}, {"Cu": -0.45, "As": 0.15, "S": 0.06}]}, "ground_state": {"method": "r²SCAN", "program": "dft", "energy_above_hull_meV_per_atom": 22, "magnetic_order": "none"}, "notes_on_the_results": {"notes": ["The atoms of so soft a crystal can stay where the learned potential left them, with forces under the limit, so the outer atoms' moves are unsure."]}, "run_times": {"this_property": ["The learned potential PET-OMat, first guess at the structure, which DFT may not use (8 atoms): 9 s on 4 vCPUs (Intel Xeon).", "The learned potential PET-OMat, screening and relaxations of candidate slabs, 3 runs (at most 112 atoms): from 34 s (1 face) to 5.0 min (13 faces) on 16 vCPUs (AMD EPYC), summing to 6.2 min.", "r²SCAN relaxation in a fixed cell, 3 runs (cell with vacuum): from 3.0 min (24 atoms, 36 k-points, 7 steps) to 4.3 min (48 atoms, 21 k-points, 4 steps) on 16 vCPUs, summing to 11 min.", "r²SCAN single point, 4 runs: from 33 s (24 atoms, 81 k-points, cell with vacuum) to 5.3 min (48 atoms, 44 k-points, cell with vacuum) on 16 vCPUs, summing to 9.2 min.", "r²SCAN single point, 2 runs (8 atoms): 57 s (1,573 k-points) and 76 s (1,458 k-points) on 4 vCPUs.", "r²SCAN single point with band energies (24 atoms, 121 k-points, bands at 28 k-points, cell with vacuum): 3.5 min on 16 vCPUs (Intel Xeon).", "Together these used 8.2 vCPU-hours.", "These runs were for 3 cuts of its faces together."]}}